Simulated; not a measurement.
{"material": "amorphous SiO₂/largely crystalline HfO₂ with an oxide layer of 75% Tb and 25% Sc", "family": "dipole layers between amorphous silica and largely crystalline hafnia", "design": {"dopant": "Sc", "codopant": "Tb", "share": 75}, "added_cations_1e14_per_cm2": {"Sc": 1.81, "Tb": 5.44}, "method": "Learned potentials made this structure. NEP89 quenched the two films, and PET-MAD relaxed them, and then, with every mass set to 25 u, melted the middle of the stack at 5000 K, held it at 3200 K for 4.5 ps, cooled it to 1400 K in 9 ps and then to 100 K, and relaxed it. r²SCAN in our DFT code at 500 eV (PAW, Γ point, dipole correction) then relaxed it for up to 12 steps, towards 0.12 eV/Å. Atoms tagged 0 stayed where the potentials put them, and those tagged 2 moved as one body. The undoped stacks' and crystalline oxides' values were calculated beforehand in our DFT code, with the same PAW files. A threshold shift is the vacuum step of a blank, which is the same stack with a layer of HfO₂, less this stack's. The learned potential is poor for open 4f shells, so it melted Y in place of Tb, and only the DFT relaxation tells the two apart. There Tb is trivalent, with its 4f electrons held in the core, so their levels are left out of the gap.", "check_against_measurements": "This method missed its check: for six elements, differences between mean shifts were 0.32 V off, where 0.25 was allowed and predicting no change gives 0.44. That supports a large change's direction, and not its size. The other quantities are unchecked. Measured with Sc alone, in other stacks: −0.05 V for a whole film of its oxide, with fixed charge taken out (Adachi et al., ECS Transactions 11(4), 157, 2007). No measured shift was compared for Tb.", "limits": "There is no silicon channel, gate metal or fixed charge, and the layer was put at the interface by hand. The potentials have no explicit long-range electrostatics. PET-MAD's energies favour large dipoles more than r²SCAN's do, so it probably exaggerates differences between layers. The slab's free faces can set its gap. The melt's height is fixed by an assumed volume for each oxide, which the added thickness mostly repeats.", "note": "This is one small glass. Its step scatters from glass to glass by 0.6 to 1.2 V, depending on the layer, so only the mean of many is a prediction. A state's shares are as our DFT code divides it among the atoms, and another division would give other shares.", "caution": "Some of these results are doubtful; see the notes after them.", "zero_of_the_shifts": "The blank only adds HfO₂ to HfO₂, which should shift nothing, yet its vacuum step lies 0.26 ± 0.05 V from that of the stack with no layer, for an unknown cause. So the zero of these shifts is unsure by about that much, and those from the blank were mostly more negative than the measured ones. This layer's mean shift is negative from the blank and positive from the stack with no layer, so the calculation doesn't show which way it moves a threshold.", "threshold_shift_of_all_cells_V": {"mean": -0.254, "standard_error": 0.078, "cells": 127, "mean_from_the_stack_with_no_layer": 0.014}, "r2SCAN": {"vacuum_step_hafnia_less_silica_eV": -3.562, "slab_gap_eV": 2.86, "highest_filled_state_shares": {"O": 0.95, "Si": 0.04, "Hf": 0.0, "Tb": 0.01, "Sc": 0.0}, "lowest_empty_state_shares": {"O": 0.39, "Si": 0.0, "Hf": 0.61, "Tb": 0.0, "Sc": 0.0}, "threshold_shift_V": 2.814, "largest_force_left_eV_per_angstrom": 0.084, "dopants": {"Sc": {"effective_coordination_number": 4.74, "oxygen_bond_angstrom": 2.052, "share_of_its_oxygens_on_Si": 0.2, "share_of_its_oxygens_on_Hf": 0.9}, "Tb": {"effective_coordination_number": 4.78, "oxygen_bond_angstrom": 2.252, "share_of_its_oxygens_on_Si": 0.75, "share_of_its_oxygens_on_Hf": 0.42}}, "Si_O_Si_bridges": 38, "oxygens_on_one_Si": 20, "O_O_bonds": 0}, "structure_from_the_learned_potentials": {"cell_angstrom": [10.5, 10.5, 29.0], "elements": "O Si Si O Si Si O O O O O O O O Si Si O Si O O Si O Si O O O O O O O O O Si Si Si Si O Si O O O O O O O O O Si Si Si O O Si O Si Si Si O O Si O Si O O O O O O O O Si O O O O Hf O Hf Hf O O Hf O O Hf O O O O O O O O O Hf O O O O Hf Hf O Hf Hf Hf O O Hf O Hf O O Hf Hf Hf O Hf O Hf Hf O Hf O O O O O O O O O O O O Hf O O Hf O O Hf Hf O O Tb Sc O Tb O O Sc O O O Tb O O Tb O O Tb O Tb O", "tags": "00111101010010011110101010000111100000111001111110000100010111100000100121211221211121122222111212121221122221222221121211111112212111122221121211111111111111111111", "positions_angstrom": [[3.792, 8.636, 7.649], [7.759, 6.128, 5.916], [9.687, 1.136, 9.404], [3.227, 0.097, 10.12], [10.379, 8.801, 8.869], [0.531, 10.112, 11.348], [2.529, 9.743, 5.72], [4.209, 5.165, 9.862], [0.84, 8.974, 7.523], [9.612, 7.41, 8.848], [9.82, 1.981, 8.052], [0.315, 0.647, 6.032], [0.514, 0.949, 10.373], [5.934, 2.507, 5.626], [5.158, 8.145, 8.39], [6.428, 3.012, 13.929], [8.514, 7.529, 13.718], [3.132, 1.332, 9.028], [5.568, 1.4, 17.628], [5.305, 6.587, 8.008], [10.029, 3.79, 16.023], [7.894, 6.068, 7.527], [4.738, 7.346, 15.068], [7.062, 10.428, 5.58], [7.017, 6.04, 12.049], [6.581, 5.103, 5.468], [7.075, 1.338, 7.778], [5.059, 8.904, 5.343], [7.426, 7.683, 5.507], [5.154, 8.305, 9.98], [6.294, 0.201, 10.279], [3.443, 1.636, 12.303], [7.125, 7.37, 12.89], [0.003, 4.905, 6.055], [1.467, 10.311, 6.805], [2.9, 5.617, 5.849], [6.392, 8.9, 7.648], [5.436, 4.038, 5.933], [3.16, 7.273, 14.668], [5.211, 3.601, 13.042], [6.019, 2.766, 10.085], [0.161, 3.307, 5.902], [8.515, 2.015, 5.729], [6.938, 8.816, 11.953], [9.163, 2.581, 15.441], [8.571, 1.792, 10.376], [2.787, 2.693, 9.747], [5.52, 4.49, 16.226], [6.06, 1.498, 9.085], [7.073, 1.446, 6.159], [10.377, 5.223, 7.654], [4.625, 1.343, 8.357], [3.629, 8.592, 6.013], [8.808, 5.009, 9.781], [6.535, 8.962, 6.009], [9.963, 1.967, 6.432], [4.356, 5.309, 8.273], [4.549, 9.744, 12.14], [9.2, 5.596, 5.334], [5.68, 9.361, 11.036], [1.864, 10.046, 12.332], [3.254, 0.163, 11.723], [9.345, 10.082, 8.944], [1.372, 5.433, 5.381], [4.016, 4.548, 5.262], [2.956, 5.472, 7.475], [5.168, 4.098, 7.549], [2.117, 0.875, 7.878], [4.768, 8.595, 16.141], [3.246, 7.139, 5.441], [9.157, 5.873, 8.507], [3.613, 0.33, 15.341], [4.337, 7.497, 23.738], [4.372, 4.238, 19.966], [0.839, 10.311, 23.693], [6.165, 0.304, 19.602], [0.842, 1.205, 19.845], [0.839, 3.692, 22.203], [4.339, 8.943, 22.216], [7.917, 1.161, 19.545], [6.091, 5.106, 21.721], [4.232, 2.783, 18.319], [7.776, 9.188, 20.108], [2.919, 6.913, 18.72], [4.338, 3.691, 22.205], [0.785, 3.824, 20.03], [5.806, 1.636, 14.592], [6.091, 10.356, 21.732], [0.838, 5.057, 23.678], [7.836, 10.311, 23.692], [7.841, 5.058, 23.678], [2.589, 5.105, 21.722], [4.176, 3.557, 16.158], [4.975, 5.995, 15.974], [2.622, 0.139, 19.617], [7.836, 2.253, 23.734], [2.517, 4.07, 18.131], [7.836, 7.498, 23.737], [5.846, 7.523, 13.94], [6.088, 6.353, 23.308], [9.51, 4.896, 19.562], [4.337, 2.251, 23.736], [0.839, 8.945, 22.218], [9.617, 7.443, 15.355], [6.276, 5.205, 19.607], [2.589, 2.577, 21.921], [9.589, 7.83, 21.926], [7.838, 8.944, 22.217], [9.587, 10.357, 21.736], [7.658, 8.03, 18.384], [6.088, 7.83, 21.925], [2.588, 10.358, 21.734], [9.588, 6.352, 23.308], [9.587, 1.11, 23.317], [2.588, 6.353, 23.308], [5.818, 6.97, 18.808], [9.586, 0.068, 19.547], [0.838, 2.253, 23.733], [0.918, 2.543, 18.243], [6.088, 1.106, 23.315], [8.128, 6.321, 19.379], [1.002, 7.962, 18.405], [0.658, 8.858, 10.314], [10.074, 1.058, 17.698], [8.189, 7.313, 16.607], [0.543, 6.291, 19.436], [7.66, 2.707, 12.926], [9.588, 2.578, 21.923], [4.342, 10.309, 23.69], [10.455, 9.402, 15.309], [4.34, 5.057, 23.678], [2.648, 1.53, 18.02], [6.677, 4.061, 15.196], [5.905, 4.27, 17.812], [2.391, 5.276, 19.655], [9.589, 5.105, 21.721], [6.087, 2.578, 21.922], [7.837, 3.692, 22.204], [2.589, 7.831, 21.926], [4.38, 1.426, 19.886], [5.642, 0.138, 16.075], [2.588, 1.108, 23.316], [7.796, 3.915, 20.09], [0.838, 7.497, 23.737], [2.151, 5.205, 15.388], [9.322, 0.593, 15.877], [4.287, 9.302, 20.004], [7.909, 0.659, 12.046], [9.734, 10.195, 12.286], [1.084, 3.216, 16.138], [4.382, 8.251, 18.28], [2.49, 9.353, 17.868], [6.18, 9.48, 18.025], [9.613, 8.877, 18.3], [7.428, 4.134, 11.048], [7.55, 10.363, 15.679], [1.01, 7.301, 16.462], [3.554, 2.316, 14.346], [1.004, 9.181, 20.082], [10.188, 5.278, 15.333], [2.218, 9.182, 15.519], [9.795, 4.012, 17.716], [3.687, 3.74, 11.337], [2.556, 4.184, 13.651]]}, "structure_after_r2SCAN": {"cell_angstrom": [10.5, 10.5, 29.0], "elements": "O Si Si O Si Si O O O O O O O O Si Si O Si O O Si O Si O O O O O O O O O Si Si Si Si O Si O O O O O O O O O Si Si Si O O Si O Si Si Si O O Si O Si O O O O O O O O Si O O O O Hf O Hf Hf O O Hf O O Hf O O O O O O O O O Hf O O O O Hf Hf O Hf Hf Hf O O Hf O Hf O O Hf Hf Hf O Hf O Hf Hf O Hf O O O O O O O O O O O O Hf O O Hf O O Hf Hf O O Tb Sc O Tb O O Sc O O O Tb O O Tb O O Tb O Tb O", "tags": "00111101010010011110101010000111100000111001111110000100010111100000100121211221211121122222111212121221122221222221121211111112212111122221121211111111111111111111", "positions_angstrom": [[3.792, 8.636, 7.649], [7.759, 6.128, 5.916], [9.715, 1.136, 9.397], [3.224, 0.093, 10.097], [10.401, 8.791, 8.88], [0.569, 10.145, 11.362], [2.529, 9.743, 5.72], [4.223, 5.228, 9.855], [0.84, 8.974, 7.523], [9.618, 7.408, 8.882], [9.82, 1.981, 8.052], [0.315, 0.647, 6.032], [0.543, 0.964, 10.38], [5.934, 2.507, 5.626], [5.158, 8.145, 8.39], [6.472, 3.117, 13.727], [8.722, 7.514, 13.366], [3.134, 1.346, 9.006], [5.751, 1.485, 17.312], [5.305, 6.587, 8.008], [10.241, 3.809, 15.626], [7.894, 6.068, 7.527], [4.887, 7.409, 14.76], [7.062, 10.428, 5.58], [7.042, 6.114, 11.782], [6.581, 5.103, 5.468], [7.075, 1.338, 7.778], [5.059, 8.904, 5.343], [7.426, 7.683, 5.507], [5.138, 8.317, 9.981], [6.31, 0.234, 10.224], [3.472, 1.665, 12.218], [7.281, 7.408, 12.627], [0.003, 4.905, 6.055], [1.467, 10.311, 6.805], [2.9, 5.617, 5.849], [6.392, 8.9, 7.648], [5.436, 4.038, 5.933], [3.347, 7.328, 14.265], [5.238, 3.723, 12.908], [5.991, 2.772, 10.038], [0.161, 3.307, 5.902], [8.515, 2.015, 5.729], [7.045, 8.88, 11.802], [9.375, 2.606, 15.05], [8.589, 1.792, 10.352], [2.756, 2.708, 9.696], [5.679, 4.612, 15.952], [6.056, 1.51, 9.053], [7.073, 1.446, 6.159], [10.377, 5.223, 7.654], [4.625, 1.343, 8.357], [3.629, 8.592, 6.013], [8.901, 4.977, 9.77], [6.535, 8.962, 6.009], [9.963, 1.967, 6.432], [4.356, 5.309, 8.273], [4.63, 9.789, 12.118], [9.2, 5.596, 5.334], [5.724, 9.401, 10.965], [1.94, 10.045, 12.357], [3.316, 0.18, 11.682], [9.374, 10.077, 8.978], [1.372, 5.433, 5.381], [4.016, 4.548, 5.262], [2.956, 5.472, 7.475], [5.168, 4.098, 7.549], [2.117, 0.875, 7.878], [4.881, 8.672, 15.801], [3.246, 7.139, 5.441], [9.157, 5.873, 8.507], [3.744, 0.391, 15.114], [4.524, 7.624, 23.345], [4.542, 4.351, 19.607], [1.026, 10.439, 23.3], [6.343, 0.404, 19.199], [1.015, 1.296, 19.468], [1.026, 3.819, 21.81], [4.526, 9.07, 21.823], [8.099, 1.255, 19.16], [6.278, 5.234, 21.328], [4.418, 2.884, 18.0], [7.96, 9.29, 19.717], [3.098, 7.015, 18.344], [4.525, 3.818, 21.812], [0.962, 3.92, 19.649], [5.85, 1.755, 14.388], [6.277, 10.484, 21.338], [1.025, 5.184, 23.285], [8.023, 10.438, 23.299], [8.028, 5.185, 23.285], [2.776, 5.232, 21.329], [4.356, 3.663, 15.909], [5.05, 6.088, 15.73], [2.8, 0.228, 19.224], [8.023, 2.38, 23.341], [2.672, 4.187, 17.74], [8.023, 7.625, 23.344], [6.094, 7.556, 13.762], [6.274, 6.48, 22.915], [9.7, 4.986, 19.15], [4.523, 2.378, 23.343], [1.026, 9.072, 21.825], [9.802, 7.45, 14.989], [6.478, 5.339, 19.245], [2.776, 2.704, 21.528], [9.776, 7.958, 21.533], [8.025, 9.071, 21.824], [9.774, 10.484, 21.343], [7.842, 8.121, 17.998], [6.274, 7.957, 21.532], [2.774, 10.485, 21.341], [9.774, 6.479, 22.915], [9.774, 1.237, 22.924], [2.775, 6.48, 22.915], [6.004, 7.09, 18.455], [9.763, 0.16, 19.141], [1.025, 2.38, 23.34], [1.083, 2.607, 17.863], [6.274, 1.233, 22.922], [8.322, 6.411, 18.969], [1.187, 8.073, 17.995], [0.67, 8.871, 10.352], [10.255, 1.108, 17.303], [8.376, 7.37, 16.246], [0.716, 6.385, 19.009], [7.712, 2.784, 12.772], [9.774, 2.705, 21.53], [4.529, 10.436, 23.297], [10.592, 9.4, 15.005], [4.526, 5.184, 23.285], [2.842, 1.639, 17.673], [6.842, 4.184, 14.945], [6.107, 4.369, 17.51], [2.556, 5.382, 19.26], [9.776, 5.232, 21.328], [6.273, 2.705, 21.529], [8.024, 3.82, 21.811], [2.776, 7.958, 21.533], [4.557, 1.529, 19.554], [5.781, 0.211, 15.739], [2.775, 1.235, 22.923], [7.992, 4.031, 19.715], [1.025, 7.625, 23.344], [2.347, 5.344, 15.197], [9.492, 0.612, 15.443], [4.485, 9.41, 19.615], [7.927, 0.684, 12.026], [9.816, 10.3, 12.362], [1.292, 3.211, 15.768], [4.547, 8.339, 17.889], [2.66, 9.455, 17.499], [6.379, 9.576, 17.611], [9.794, 8.961, 17.918], [7.414, 4.14, 10.916], [7.677, 10.475, 15.163], [1.223, 7.35, 16.087], [3.552, 2.415, 14.213], [1.185, 9.275, 19.7], [10.395, 5.316, 14.999], [2.364, 9.236, 15.006], [9.996, 4.055, 17.326], [3.602, 3.835, 11.277], [2.615, 4.303, 13.44]]}, "notes_on_the_results": {"known_limit": "Where our DFT code holds a lanthanide's 4f shell in the core, it uses pslibrary's PAW files with an added f projector. That projector was set by agreement with VASP, so a repeat in VASP isn't wholly independent. "}, "run_times": ["melt and quench of 2 cells with the learned potential PET-MAD, 64 runs (164 atoms): 1,965 to 4,419 s each on 4 vCPUs (AMD EPYC, Intel Xeon).", "r²SCAN relaxation in our DFT code, 128 runs (164 atoms): 109 to 863 s each on 16 vCPUs (AMD EPYC, Intel Xeon).", "HSE06 single point in our DFT code, 4 runs (164 atoms): 542 to 845 s each on 16 vCPUs (AMD EPYC, Intel Xeon)."]}